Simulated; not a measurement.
{"formula": "KTm2Cu3Se5", "space_group": "Cmcm", "property": "band gap", "method": {"name": "HSE06, without phonons or spin–orbit coupling", "program": "our DFT code", "known_error": "In our tests on 80 compounds of Cu or Ag, HSE06 missed the measured gap by 0.35 eV on average, and was usually too narrow."}, "notes": ["Real 4f levels can lie within the gap, and absorb light below it.", "Coordinates of k are in the reciprocal axes of the conventional cell.", "The remaining notes are on the crystal's structure and ground state.", "Tm is calculated as trivalent, with its 4f electrons held in the core, so their moment and levels are left out. Its PAW file is pslibrary's, regenerated with an added f projector that was set by agreement with VASP.", "Tm's empty 4f level may really lie below the conduction band, and narrow the gap."], "structure": {"cell": {"a": 4.061, "b": 14.281, "c": 16.764}, "sites": [["K", "4c", 0, 0.0619, 0.25], ["Tm", "8f", 0, 0.1926, 0.5935], ["Cu", "4c", 0, 0.3408, 0.25], ["Cu", "8f", 0, 0.4168, 0.5288], ["Se", "4c", 0, 0.7497, 0.25], ["Se", "8f", 0, 0.166, 0.0711], ["Se", "8f", 0, 0.4397, 0.1193]], "relaxed_in": "r²SCAN", "starting_structure": "a calculated one from the Materials Project"}, "values": {"band_gap_eV": 1.98, "gap_type": "indirect", "valence_top_at": "Γ", "conduction_bottom_at": "zone-boundary point k = (0, 1, 0)", "least_direct_gap_eV": 2.17, "least_direct_gap_at": "zone-boundary point k = (0, 1, 0)"}, "ground_state": {"method": "r²SCAN", "program": "our DFT code", "energy_above_hull_meV_per_atom": 6, "band_gap_eV": 1.38, "magnetic_order_without_4f_moments": "none"}, "run_times": {"this_property": ["Our DFT code, HSE06 single point with band energies (22 atoms, 40 k-points, bands at 3 k-points): 7.5 min on 32 vCPUs (AMD EPYC)."]}}